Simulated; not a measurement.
{"material": "amorphous TeO₂", "defect": "Al in place of Te", "method": "These results are calculated by density functional theory, in the hybrid HSE06 unless a key names another functional. The film is modelled by 6 periodic cells, with no surface, which were chosen from 8 for a low energy and a wide gap. First the learned potential PET-MAD-S 1.6 quenched them from the melt at about 50 K/ps, with springs to keep hot anions from pairing. r²SCAN then aged each by keeping whichever of over 100 local disturbances lowered it, and r²SCAN+rVV10 relaxed it to zero stress. Plain r²SCAN then relaxed its atoms once more. Each site is a random Te atom of a cell. The film only relaxes about the defect, and isn't melted or annealed with it, so an impurity that was there during growth may be bonded otherwise. Our plane-wave PAW DFT code relaxed each charge at fixed volume and spin, first in r²SCAN (500 eV) from distorted starts and from the neighbouring charges' structures, and then in HSE06 (450 eV) from the best of those, at Γ. Spin–orbit coupling and zero-point motion are left out. Charged cells have Kumagai and Oba's correction, and vertical levels that of Gake et al., both in our own code, with the film's dielectric constants from perturbation theory in r²SCAN, at Γ in one to three of its cells.", "known_error": "In our tests, mostly on vacancies, H and main-group guests in oxides and nitrides, a site's thermodynamic level in HSE06 moved by 0.05 eV in VASP at the same structures (root mean square), by 0.2 in a cell four times as large, and by 0.2 with 60% more starts, which moved a mean of six sites by 0.1. Most hardly moved, and a few by 1 eV or more. Those starts moved HSE06's vertical levels by 0.4 eV, and formation energies in both HSE06 and r²SCAN by 0.2, apart from two sites in Si₃N₄. Where we compared them, HSE06's gaps of such cells lay from about 1.5 eV under measured ones (SiO₂ and AlN) to about 1 over (Nb₂O₅), so whether a level near an edge is in a real film's gap isn't settled.", "check_against_measurements": "In HSE06, eleven vertical levels in amorphous oxides were 0.9 eV from measured absorption, photoemission and detrapping energies (root mean square), which misses our bar of 0.6, though an absorption also has the attraction that these leave out. The error in a change was 1.2 eV, against 2.1 for predicting none. HSE06's thermodynamic levels in two silicate glasses failed against redox potentials in melts: under 80% of pairs were in order, and changes were worse than predicting none. A melt compensates each charge and these cells don't, and the errors follow the defect's charge, by about 1 eV for each unit.", "definitions": "A level is the Fermi level at which two relaxed charges are equal in energy, whatever barrier lies between them. A vertical level keeps the atoms of its first charge, and has no attraction between electron and hole. Each method's edges are its own highest filled and lowest empty levels of the same cell with nothing added. They can be tail states, and they and the film's own traps can lie on the miscoordinated atoms that a fast quench leaves. U is the level at which a charge gains an electron less that at which it loses one. It is given only at sites where every carrier is on or beside the defect, and the spin on the Al changes in both steps with no bond between anions made or broken, so its mean needn't be the difference of the mean levels. A carrier counts as spread if under about half of it lies in a sphere of 15 atoms' volume. So small a cell can't hold a shallow, hydrogen-like state. A state with no unpaired electron is spin-restricted. Each method has its own state of each charge, which is the lowest that it found, except that one with a spread carrier has to be 0.7 eV lower to count, and one with a carrier trapped elsewhere 0.5 eV. Charges that weren't tried can be lower, as the film itself can trap further carriers. A bond is any contact within 0.45 Å of the covalent radii's sum that no third atom bridges at over 80°. Formation energies have the Fermi level at the method's own valence edge, and exchange atoms with fcc Al and trigonal Te. They leave out what the glass itself gained, where undoing the defect shows a gain. If the Al held all the change, its formal valence would be the charge plus 4. An atom's spin or share is that in its Voronoi cell.", "charges_tried": ["0", "−1"], "site": "5 of 6", "place_angstrom": [10.67, 11.23, 5.78], "bonds_of_the_Te_that_was_there_in_r2scan": "O at 1.88, O at 1.90, O at 2.06, O at 2.17 Å", "the_host_cells_atoms_by_number_of_bonds_in_r2scan": {"O": {"1": 1, "2": 65, "3": 2}, "Te": {"3": 4, "4": 25, "5": 5}}, "structure_before_relaxing_made_from_the_r2scan_host": {"lattice_angstrom": [[12.574, 0.032, -0.291], [0.032, 11.665, -0.038], [-0.258, -0.028, 11.181]], "positions_angstrom": {"O1": [0.52, 10.68, 10.92], "O2": [9.91, 9.44, 11.04], "O3": [12.0, 6.35, 7.0], "O4": [8.89, 9.52, 8.34], "O5": [4.93, 3.18, 3.25], "O6": [6.46, -0.12, 7.55], "O7": [4.6, 9.56, 8.52], "O8": [0.68, 1.21, 1.85], "O9": [9.01, 0.64, 2.84], "O10": [11.09, 11.69, 1.12], "O11": [9.61, 11.72, 9.86], "O12": [6.36, 7.55, 6.19], "O13": [-0.22, 10.76, 5.29], "O14": [4.66, 12.08, 9.46], "O15": [1.42, 6.63, 9.07], "O16": [10.98, 7.54, 3.97], "O17": [11.36, 1.47, 5.53], "O18": [5.61, 6.87, 1.09], "O19": [7.03, 4.69, 2.58], "O20": [1.68, 0.6, 4.21], "O21": [7.21, 0.38, 4.92], "O22": [8.12, 9.42, 5.86], "O23": [4.59, 0.65, 3.87], "O24": [3.28, 0.11, 6.55], "O25": [2.53, 8.53, 4.22], "O26": [6.28, 4.88, 5.24], "O27": [0.02, 3.37, 7.54], "O28": [4.79, 9.3, 2.68], "O29": [5.61, 9.98, 0.07], "O30": [5.69, 5.47, 7.79], "O31": [7.09, 2.93, 7.93], "O32": [1.32, 0.84, 9.11], "O33": [3.72, 7.37, 7.41], "O34": [8.34, 7.42, 3.87], "O35": [7.58, 5.13, 9.59], "O36": [7.89, 8.66, 1.48], "O37": [6.65, 11.11, 2.4], "O38": [5.49, 1.29, 0.87], "O39": [0.52, 7.61, 2.52], "O40": [2.51, 8.98, 1.06], "O41": [3.1, 2.18, 10.62], "O42": [5.11, 4.01, 11.7], "O43": [0.84, 6.34, 4.96], "O44": [9.68, 4.63, 2.77], "O45": [0.65, 10.22, 2.67], "O46": [10.0, 9.7, 2.61], "O47": [5.34, 10.16, 5.55], "O48": [10.81, 9.16, 6.41], "O49": [1.93, 9.74, 8.71], "O50": [10.05, 4.81, 7.82], "O51": [2.04, 5.76, 11.63], "O52": [7.14, 1.06, 10.08], "O53": [2.51, 4.11, 2.59], "O54": [10.71, 2.78, 1.19], "O55": [10.77, 4.08, 5.16], "O56": [1.33, 8.16, 6.81], "O57": [4.98, 7.26, 4.18], "O58": [8.3, 6.22, 0.66], "O59": [10.3, 7.45, 8.75], "O60": [10.53, 5.27, -0.52], "O61": [3.19, 4.52, 9.29], "O62": [9.31, 2.81, 9.74], "O63": [8.18, 2.91, 4.42], "O64": [10.93, 11.56, 7.61], "O65": [2.87, 2.57, 7.71], "O66": [3.0, 2.61, 5.1], "O67": [12.52, 3.76, 3.04], "O68": [0.62, 3.38, 0.46], "Te69": [6.67, 8.85, 4.73], "Te70": [9.38, 10.82, 1.13], "Te71": [9.65, 7.74, 2.56], "Te72": [0.66, 9.06, 1.11], "Te73": [5.09, 2.16, 10.44], "Te74": [8.06, 4.77, 4.2], "Te75": [10.74, 3.15, 3.32], "Te76": [2.0, 1.42, 6.29], "Te77": [3.09, 9.16, 7.18], "Te78": [2.12, -0.57, 10.08], "Te79": [0.92, 4.69, 1.84], "Te80": [2.96, 6.22, 10.08], "Te81": [5.95, 10.69, 9.18], "Te82": [5.45, 0.39, 5.89], "Te83": [9.3, 8.22, 6.93], "Te84": [7.28, 1.23, 3.2], "Te85": [7.06, 7.59, 0.18], "Te86": [1.27, 6.26, 6.94], "Te87": [11.96, 1.75, 0.25], "Te88": [10.88, 2.98, 6.72], "Te89": [5.0, 6.13, 6.02], "Te90": [8.67, 4.44, 11.09], "Te91": [3.6, 7.85, 2.86], "Te92": [8.45, 1.45, 8.8], "Te93": [0.02, 11.86, 3.44], "Te94": [11.26, 5.83, 8.82], "Te95": [3.37, 2.03, 3.28], "Te96": [0.31, 8.09, 4.4], "Te97": [7.46, 4.74, 7.73], "Te98": [5.14, 4.82, 2.17], "Te99": [10.5, 10.14, 9.27], "Te100": [1.91, 2.93, 9.31], "Te101": [4.96, 10.93, 1.55], "Al102": [10.67, 11.23, 5.78]}}, "gap_in_hse06_ev": 3.88, "gap_in_r2scan_ev": 3.06, "levels": [{"charges": "0/−1", "above_valence_edge_in_hse06_ev": 0.94, "below_conduction_edge_in_hse06_ev": 2.93, "above_valence_edge_in_r2scan_ev": 0.56, "notes_on_hse06": ["Here a carrier lies mainly on the film's atoms beyond the defect's first neighbours at charge 0, in a trap that the film has anyway or that the defect made."]}], "states_in_hse06": [{"charge": "0", "unpaired_electrons": 1, "carriers": "some trapped elsewhere in the film", "lowest_of_the_charges_tried_at_fermi_levels": "below 0.94 eV", "formation_energy_in_r2scan_ev": -3.67, "bonds_of_the_added_Al": "O at 1.72, O at 1.75, O at 1.78, O at 1.78 Å", "atoms_with_most_spin": [{"atom": "Te96", "spin": 0.27, "from_the_added_atom_angstrom": 3.8, "bonds": "O at 1.90, O at 1.95, O at 1.98, O at 2.06, O at 2.13, O at 2.44 Å"}, {"atom": "O13", "spin": 0.14, "from_the_added_atom_angstrom": 1.8, "bonds": "Al at 1.78, Te at 2.04, Te at 2.44 Å"}, {"atom": "O16", "spin": 0.14, "from_the_added_atom_angstrom": 3.6, "bonds": "Te at 1.95, Te at 2.01 Å"}, {"atom": "O25", "spin": 0.12, "from_the_added_atom_angstrom": 4.9, "bonds": "Te at 1.89, Te at 2.06 Å"}], "other_minima": [{"uncorrected_energy_over_this_in_hse06_ev": 0.21, "unpaired_electrons": 1}], "unpaired_electrons_tried_in_either_method": [1], "starts": {"HSE06": 3, "r²SCAN": 9}, "largest_force_ev_per_angstrom": 0.038, "relaxed_positions_of_atoms_that_moved_over_0.15_angstrom": {"O2": [9.6, 9.36, 11.09], "O3": [11.82, 6.18, 6.89], "O4": [9.1, 9.73, 8.2], "O6": [6.28, 0.04, 7.48], "O11": [9.92, 11.69, 9.78], "O12": [6.15, 7.43, 6.25], "O13": [0.09, 10.49, 5.16], "O15": [1.13, 6.77, 8.96], "O16": [11.13, 7.94, 4.35], "O17": [11.51, 1.13, 5.74], "O18": [5.74, 6.8, 1.17], "O19": [7.0, 4.52, 2.54], "O21": [7.09, 0.2, 4.86], "O22": [7.5, 9.45, 6.26], "O23": [4.43, 0.57, 3.7], "O25": [2.46, 8.58, 4.09], "O26": [6.06, 4.9, 5.0], "O27": [0.18, 3.26, 7.44], "O28": [4.73, 9.33, 2.53], "O29": [5.78, 10.1, -0.02], "O30": [5.78, 5.23, 7.76], "O31": [7.52, 2.96, 7.88], "O33": [3.42, 7.42, 7.6], "O34": [8.59, 7.92, 4.41], "O36": [7.92, 8.48, 1.9], "O39": [0.32, 7.74, 2.54], "O40": [2.4, 8.84, 0.96], "O41": [3.18, 2.32, 10.57], "O44": [9.56, 4.33, 2.9], "O45": [0.87, 10.31, 2.6], "O47": [5.08, 10.14, 5.53], "O48": [9.97, 10.26, 5.62], "O50": [9.9, 4.67, 7.95], "O51": [1.72, 5.8, 11.48], "O52": [7.23, 0.84, 9.93], "O55": [10.72, 3.74, 5.24], "O56": [0.99, 8.17, 6.53], "O57": [4.77, 7.4, 4.23], "O58": [8.48, 6.16, 0.8], "O60": [10.62, 5.14, -0.44], "O61": [2.99, 4.72, 9.19], "O62": [9.37, 2.64, 9.92], "O63": [7.95, 2.83, 4.62], "O64": [11.6, 10.81, 7.76], "Te69": [6.33, 8.79, 4.83], "Te71": [9.71, 7.91, 2.92], "Te74": [7.96, 4.61, 4.19], "Te75": [10.78, 2.94, 3.31], "Te80": [2.65, 6.39, 10.0], "Te83": [9.24, 8.79, 6.46], "Te85": [7.25, 7.55, 0.42], "Te86": [1.08, 6.27, 6.85], "Te88": [11.06, 2.7, 6.75], "Te89": [4.99, 5.91, 6.18], "Te92": [8.65, 1.34, 8.82], "Te93": [0.05, 11.74, 3.55], "Te96": [0.48, 8.18, 4.46], "Te97": [7.79, 4.78, 7.78], "Te99": [10.67, 10.0, 9.24], "Al102": [11.45, 11.06, 6.07]}}, {"charge": "−1", "unpaired_electrons": 0, "lowest_of_the_charges_tried_at_fermi_levels": "above 0.94 eV", "formation_energy_in_r2scan_ev": -3.11, "correction_included_in_hse06_ev": 0.23, "bonds_of_the_added_Al": "O at 1.72, O at 1.76, O at 1.76, O at 1.78 Å", "unpaired_electrons_tried_in_either_method": [0], "starts": {"HSE06": 1, "r²SCAN": 8}, "largest_force_ev_per_angstrom": 0.039, "relaxed_positions_of_atoms_that_moved_over_0.15_angstrom": {"O1": [0.61, 10.8, 10.98], "O2": [9.59, 9.31, 11.05], "O4": [9.08, 9.69, 8.19], "O6": [6.26, -0.02, 7.49], "O7": [4.45, 9.69, 8.57], "O8": [0.62, 1.18, 2.02], "O10": [11.16, 11.48, 1.1], "O13": [0.24, 10.76, 5.38], "O16": [11.1, 7.41, 4.04], "O17": [11.23, 1.14, 5.69], "O20": [1.68, 0.79, 4.24], "O21": [7.1, 0.29, 4.87], "O22": [7.71, 9.6, 6.08], "O23": [4.48, 0.63, 3.77], "O26": [6.18, 4.96, 5.08], "O27": [0.06, 3.17, 7.43], "O29": [5.71, 10.11, 0.01], "O31": [7.44, 3.0, 7.86], "O33": [3.6, 7.39, 7.6], "O34": [8.54, 7.79, 4.33], "O36": [7.82, 8.56, 1.78], "O40": [2.45, 8.89, 0.95], "O44": [9.54, 4.29, 2.81], "O45": [0.87, 10.24, 2.72], "O46": [10.14, 9.6, 2.61], "O47": [5.15, 10.18, 5.5], "O48": [10.42, 9.74, 5.75], "O54": [10.71, 2.62, 1.22], "O55": [10.69, 3.79, 5.17], "O63": [7.96, 2.86, 4.6], "O64": [11.39, 11.18, 7.89], "O67": [12.4, 3.85, 3.0], "Te69": [6.44, 8.9, 4.75], "Te71": [9.65, 7.73, 2.83], "Te75": [10.78, 2.94, 3.26], "Te83": [9.23, 8.61, 6.57], "Te85": [7.16, 7.6, 0.33], "Te87": [12.02, 1.6, 0.33], "Te88": [10.92, 2.73, 6.71], "Te93": [0.07, 11.7, 3.67], "Te97": [7.74, 4.81, 7.73], "Al102": [11.46, 11.11, 6.17]}}]}